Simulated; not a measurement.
{"formula": "YPd4Ga2", "space_group": "P4_2/mnm", "property": "plasma frequency and Fermi velocity", "method": {"name": "r²SCAN", "program": "The DFT code and BoltzTraP2 26.3.1", "known_error": "In our tests on 28 metals, its plasma frequencies missed the measured ones by 13% in the median and were mostly too high, most of all in the magnets Fe and FeSn, at 1.7 and 2.6 times the measured."}, "notes": ["BoltzTraP2 interpolated the bands from 1485 irreducible k-points. The sums over the Fermi surface are at 300 K, without spin–orbit coupling. The plasma frequency is Drude's, unscreened. All electrons are taken to have one mean free path λ, which isn't calculated. Correlations that make electrons heavier are left out."], "values": {"plasma_frequency_eV": 4.16, "rms_fermi_velocity_1e5_m_per_s": 5.7, "resistivity_times_mean_free_path_1e-16_ohm_m2": 17.0, "lowest_plasma_frequency_eV": 3.59, "highest_plasma_frequency_eV": 5.1, "resistivity_times_mean_free_path_along_best_axis_1e-16_ohm_m2": 11.8, "resistivity_times_mean_free_path_along_worst_axis_1e-16_ohm_m2": 21.8}, "structure": {"cell": {"a": 7.81, "c": 3.898}, "sites": [["Y", "2a", 0, 0, 0], ["Pd", "8i", 0.1708, 0.5783, 0], ["Ga", "4f", 0.2771, 0.2771, 0]], "relaxed_in": "r²SCAN", "starting_structure": "a calculated one from the Alexandria database"}, "ground_state": {"method": "r²SCAN", "program": "dft", "energy_above_hull_meV_per_atom": 54, "magnetic_order": "none"}, "notes_on_the_results": {"notes": ["The plasma frequency is 3.59 eV in the ab plane and 5.10 along c, with a root mean square of 4.16. On their own k-mesh, these sums have 0.35 states per eV and atom at the Fermi level.", "The resistivity times λ is 21.8 × 10⁻¹⁶ Ω m² in the ab plane and 11.8 along c, with a harmonic mean of 17.0."]}, "run_times": {"this_property": ["r²SCAN single point with band energies (14 atoms, 180 k-points, bands at 42 k-points): 25 s on 4 vCPUs (Intel Xeon).", "r²SCAN single point with band energies, 9 runs (14 atoms, 180 k-points): from 13 s (bands at 236 k-points) to 81 s (bands at 742 k-points) on 16 vCPUs (Intel Xeon), summing to 5.5 min.", "BoltzTraP2, band interpolation and Boltzmann transport, 5 runs (14 atoms): from 5 s (8 bands, 42 irreducible k-points) to 16 s (8 bands, 1,485 irreducible k-points) on 4 vCPUs (Intel Xeon), summing to 38 s.", "Together these used 92 vCPU-minutes."]}}